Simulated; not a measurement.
{"formula": "BiPtS", "space_group": "P2_13", "property": "band gap", "method": {"name": "HSE06, without phonons or spin–orbit coupling, but for the values that name the coupling", "program": "dft", "known_error": "In our tests HSE06 closed several narrow gaps, of up to 0.3 eV, and an optical one of 0.75 eV. A zero can also be false where the real crystal has a lower symmetry."}, "notes": ["The calculation keeps the crystal's symmetry, so it could miss a gap that needs orbitals or charges to order, or atoms to pair."], "structure": {"cell": {"a": 6.353}, "sites": [["Bi", "4a", 0.3722, 0.3722, 0.3722], ["Pt", "4a", 0.0184, 0.0184, 0.0184], ["S", "4a", 0.6146, 0.6146, 0.6146]], "relaxed_in": "r²SCAN", "starting_structure": "a calculated one, made by putting other elements into a structure from the Materials Project or the Crystallography Open Database and relaxing it with the learned potential PET-OMat"}, "values": {"band_gap_eV": 0.0, "band_gap_with_spin_orbit_eV": 0.0}, "ground_state": {"method": "r²SCAN", "program": "dft", "energy_above_hull_meV_per_atom": 57, "band_gap_eV": 0.0, "band_gap_with_spin_orbit_eV": 0.0, "magnetic_order": "none"}, "notes_on_the_results": {"notes": ["When HSE06 is made self-consistent with spin–orbit coupling, there is still no gap."]}, "run_times": {"this_property": ["HSE06 single point with band energies (12 atoms, 54 k-points, bands at 3 k-points): 66 s on 16 vCPUs (AMD EPYC).", "HSE06 single point (12 atoms, 54 k-points): 33 s on 16 vCPUs (AMD EPYC).", "r²SCAN+SOC single point with band energies (12 atoms, 108 k-points, with a search for the band edges over many further k-points): 55 s on 16 vCPUs (AMD EPYC).", "HSE06+SOC single point with band energies (12 atoms, 54 k-points, bands at 2 k-points): 2.7 min on 32 vCPUs (AMD EPYC).", "Together these used 2.1 vCPU-hours."]}}